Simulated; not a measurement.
{"formula": "Y3TiPd12", "space_group": "P4/mmm", "property": "Bader charges", "method": {"name": "r²SCAN, with Bader's analysis of the density", "program": "our DFT code", "known_error": "In our tests on over 100 crystals, our DFT code's and VASP's mean charges of an element differed by 0.01 e in the median, and by about 0.3 e at most, in perchlorates, where our DFT code's match a calculation with all the electrons."}, "notes": ["Sites are numbered by element in the order of the structure's list, and are given only where an element's atoms differ by 0.05 e or more.", "A Bader charge is not an oxidation state: in a salt it's usually smaller, and in an alloy it also counts how the atoms share the space.", "Our own script averages the atoms' charges, and gives any maximum of the density on a bond between two like atoms of a non-metal or metalloid to those atoms.", "Electrons between the atoms, as in an electride, count as an atom's unless the density has a maximum there."], "values": {"mean_charges_e": {"Y": 1.73, "Ti": 1.59, "Pd": -0.56}, "charges_of_unlike_sites_e": {"Pd1": -0.6, "Pd2": -0.43, "Pd3": -0.61, "Pd4": -0.57, "Pd5": -0.56}, "mean_basin_volumes_Å3": {"Y": 13.1, "Ti": 9.8, "Pd": 18.0}}, "structure": {"cell": {"a": 4.044, "c": 16.191}, "sites": [["Y", "1a", 0, 0, 0], ["Y", "2g", 0, 0, 0.2556], ["Ti", "1b", 0, 0, 0.5], ["Pd", "1c", 0.5, 0.5, 0], ["Pd", "1d", 0.5, 0.5, 0.5], ["Pd", "2h", 0.5, 0.5, 0.2577], ["Pd", "4i", 0, 0.5, 0.1286], ["Pd", "4i", 0, 0.5, 0.3872]], "relaxed_in": "r²SCAN", "starting_structure": "a calculated one from the Alexandria database"}, "ground_state": {"method": "r²SCAN", "program": "our DFT code", "energy_above_hull_meV_per_atom": 3, "magnetic_order": "none"}, "run_times": {"this_property": ["Our DFT code, r²SCAN single point with Bader charges (16 atoms, 864 k-points): 17 s on 16 vCPUs (AMD EPYC)."]}}